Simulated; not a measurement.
{"formula": "Y3TeI7", "space_group": "P3m1", "property": "effective masses", "method": {"name": "r²SCAN+rVV10 without spin–orbit coupling or phonons, as the bare bands' conductivity masses, averaged over each edge's carriers at 300 K", "program": "The DFT code and BoltzTraP2 26.3.1", "known_error": "In our tests against HSE06 with spin–orbit coupling, r²SCAN's mean masses were 8% off for the electrons of 12 semiconductors and 13% off for the holes of nine, which were mostly too light."}, "notes": ["A carrier's mass is the harmonic mean over directions.", "The distance to the next band is the least at one k-point, among the states within 0.1 eV of the edge.", "Spin–orbit coupling on its heavy atoms can change the masses markedly.", "Values are capped at 50 mₑ. A heavier mass is only rough, and the interpolation's noise can make it far too light.", "The remaining notes are on the crystal's structure and ground state.", "The gap of a halide in r²SCAN+rVV10 is typically 25 to 35% too narrow, by our tests.", "With spin–orbit coupling a gap in r²SCAN+rVV10 is usually too narrow, so it needn't be nearer the real one than the gap without."], "values": {"electron_mass_mₑ": 1.3, "electron_masses_by_direction_mₑ": {"in the ab plane": 0.86, "along c": "over 50"}, "electron_density_of_states_mass_mₑ": 3.5, "effective_density_of_conduction_states_at_300_K_per_cm3": 1.6e+20, "conduction_bottom_at": "Γ", "distance_to_the_next_conduction_band_eV": 0.0, "hole_mass_mₑ": 1.2, "hole_masses_by_direction_mₑ": {"in the ab plane": 3.2, "along c": 0.55}, "hole_density_of_states_mass_mₑ": 2.4, "effective_density_of_valence_states_at_300_K_per_cm3": 9.1e+19, "valence_top_at": "Γ", "distance_to_the_next_valence_band_eV": 0.04}, "structure": {"cell": {"a": 8.638, "c": 6.915}, "sites": [["Y", "3d", 0.1609, 0.8391, 0], ["Te", "1a", 0, 0, 0.2528], ["I", "1b", "1/3", "2/3", 0.7359], ["I", "3d", 0.4988, 0.5012, 0.2417], ["I", "3d", 0.8335, 0.1665, 0.7407]], "relaxed_in": "r²SCAN+rVV10", "starting_structure": "a calculated one from the Alexandria database"}, "ground_state": {"method": "r²SCAN+rVV10", "program": "dft", "energy_above_hull_meV_per_atom": 18, "magnetic_order": "none"}, "notes_on_the_results": {"notes": ["Electrons, whose edge lies at Γ: 0.86 mₑ in the ab plane and 63 along c, with a harmonic mean of 1.27. Their density-of-states mass, with all bands and valleys, is 3.46 mₑ. Two bands meet at the edge, to within 5 meV."]}, "run_times": {"this_property": ["r²SCAN+rVV10 single point with band energies, 3 runs (11 atoms, 36 k-points): from 15 s (bands at 1 k-point) to 28 s (bands at 24 k-points) on 4 vCPUs (Intel Xeon), summing to 63 s.", "r²SCAN+rVV10 single point with band energies, 4 runs (11 atoms, 36 k-points): from 32 s (bands at 248 k-points) to 82 s (bands at 320 k-points) on 16 vCPUs (Intel Xeon), summing to 3.8 min.", "BoltzTraP2, band interpolation and Boltzmann transport (11 atoms, 7 bands, 398 irreducible k-points): 11 s on 4 vCPUs (AMD EPYC).", "Together these used 65 vCPU-minutes."]}}